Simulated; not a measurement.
{"property": "migration barrier of a dopant or an impurity", "host": "GeO2", "host_structure": "α-quartz", "guest": "V", "defect": "interstitial V", "charge": 2, "unpaired_electrons": 3, "choice_of_charge": "A rough first look in r²SCAN tried the charges +5, +4, +3 and +2. This one was taken as the lowest of those over part of the gap. It needn't be the stable one at a given Fermi level.", "definition": "The highest point of the lowest path that was found on which the guest can travel without end in at least one direction, counted from the defect's lowest form (a form is a relaxed local minimum), at a fixed charge and spin. As for diffusion in equilibrium, the path needn't pass through that form, though a guest that starts there has to get out of it first. The guest may take a host atom's site while that atom stays beside it (within 3.3 Å for the lowest form, unless the path has a lower one, and about 4.7 Å on the way, or 0.3 Å more in the larger cell). It leaves out the energy to form the defect, and any trapping at others.", "method": "Plane-wave PAW DFT in our DFT code, on the host's r²SCAN lattice, with the supercell fixed and all atoms free. Forms were relaxed from many starts and joined by climbing-image elastic bands, in r²SCAN at 420 eV, in 72 sites with one mean-value k-point. The search then went on from its low forms and hops in 243 sites with the Γ point. In all it took 133 relaxations and 105 bands in r²SCAN. r²SCAN's barrier is from single points on the deciding structures, at 520 eV with one mean-value k-point. HSE06's adds to each of those the change from r²SCAN to HSE06 in the 72-site cell, where both relaxed the forms and the bands. HSE06 had no search of its own. The number of unpaired electrons was held, and a path on which it changes could be lower. A charged cell has a uniform background, and no correction, which would nearly cancel in a barrier. There is no zero-point, thermal, spin–orbit or added dispersion term.", "known_errors": "Against measured barriers of interstitials, r²SCAN missed 13 in covalent semiconductors, mostly silicon, by 0.11 eV on average (at worst 0.75 too low); 5 of H, Li and He in TiO₂, SnO₂ and In₂O₃ by 0.42 eV on average (at worst 1.15 too low); and 10 loosely measured ones, most in nitrides, by 0.43 eV on average (at worst 1.15 too low). HSE06 did about as well. None was of a halogen or in HfO₂, ZrO₂ or Al₂O₃, and a measured barrier can include trapping or be along a harder direction. The search can miss a lower form or path. A second one, with other random starts and twice the effort, moved 3 of 97 barriers by over 0.1 eV. VASP, on the same structures, came within 0.02 eV of 18 r²SCAN barriers of closed-shell defects in hosts with a gap, on average, and 0.11 at worst.", "migration_barrier_eV": {"r2SCAN": 0.32, "HSE06": 0.31}, "r2SCAN_barrier_is_for_travel": "along [0 0 1]", "directions": {"about": "These are r²SCAN's as relaxed, and those by extent count from form A. Directions and planes are in the conventional cell, and stand for their equivalents, which together may span more dimensions than one path does. All but the lowest had a lighter search, and so are upper bounds.", "r2SCAN_barriers_by_extent_of_travel_eV": {"along [0 0 1]": 0.32, "in all three dimensions": 1.66}}, "path": {"about": "Structures and energies here are r²SCAN's as relaxed, before the final single points, and energies count from form A. A letter stands for all of a form's copies by symmetry, and a hop may be taken either way. Up to five of the lowest forms are listed, with those on the path. Other atoms than those named may lie well off their sites.", "forms": {"A": {"r2SCAN_energy_eV": 0.0, "is": "V between the sites. Nearest to the guest are 6 O at 2.14 to 2.20 Å."}, "B": {"r2SCAN_energy_eV": 0.11, "is": "V between the sites. Nearest to the guest are 6 O at 2.02 to 2.37 Å."}, "C": {"r2SCAN_energy_eV": 0.15, "is": "V between the sites. Nearest to the guest are 5 O at 2.02 to 2.31 Å."}, "D": {"r2SCAN_energy_eV": 0.27, "is": "V between the sites. Nearest to the guest are 6 O at 2.06 to 2.31 Å and 1 Ge at 2.55 Å."}, "E": {"r2SCAN_energy_eV": 0.61, "is": "V between the sites. Nearest to the guest are 1 O at 1.77 Å and 3 O at 1.98 to 2.06 Å."}}, "hops": [{"hop": 1, "between": ["A", "C"], "largest_moves": "V by 1.6 Å", "r2SCAN_energies_along_it_eV": [0.0, 0.07, 0.25, 0.31, 0.2, 0.15]}, {"hop": 2, "between": ["C", "B"], "largest_moves": "V by 1.2 Å", "r2SCAN_energies_along_it_eV": [0.15, 0.22, 0.32, 0.19, 0.11], "is_the_highest": true, "its_moments_or_occupations_change_on_the_way": true}, {"hop": 3, "between": ["C", "B"], "largest_moves": "V by 0.6 Å and O by 0.5 Å", "r2SCAN_energies_along_it_eV": [0.15, 0.15, 0.17, 0.14, 0.11]}], "a_sequence_of_hops_that_repeats": [1, 2, 3, 1], "at_the_highest_saddle": "Nearest to the guest are 4 O at 2.01 to 2.14 Å."}, "r2SCAN_as_relaxed_by_sites_in_the_supercell_eV": {"72": 0.27, "243": 0.32, "72, for the larger cell's form and saddle": 0.27}, "structures": {"about": "The cells are the host's r²SCAN ones. The atoms are those within 4.5 Å of the guest, in Å from it, as r²SCAN relaxed them. The saddle needn't lie beside the lowest form.", "space_group": "P3_121 (152)", "conventional_cell_ang": [[4.986, 0.0, 0.0], [-2.493, 4.318, 0.0], [0.0, 0.0, 5.677]], "supercell_ang": [[-7.48, 12.955, 0.0], [-7.48, -12.955, 0.0], [0.0, 8.637, 17.032]], "lowest_form": ["V 0.00 0.00 0.00", "O -1.01 -1.84 0.44", "O -1.01 1.84 -0.44", "O 1.56 0.66 -1.32", "O 1.56 -0.66 1.32", "O -0.16 1.11 1.89", "O -0.16 -1.11 -1.89", "Ge -0.11 -2.62 -0.91", "Ge -0.11 2.62 0.91", "Ge 0.81 0.06 -2.84", "Ge 0.81 -0.06 2.84", "O 1.52 -2.90 -0.38", "O 1.52 2.90 0.38", "Ge 2.42 2.17 -0.95", "Ge 2.42 -2.18 0.95", "Ge -2.71 -2.03 0.98", "Ge -2.71 2.03 -0.98", "O -3.19 -0.44 1.47", "O -3.19 0.44 -1.47", "O -0.30 1.26 -3.39", "O -0.30 -1.26 3.39", "O 3.99 1.76 -0.39", "O 3.99 -1.76 0.39", "O -3.48 -2.64 -0.45", "O -3.48 2.64 0.45", "O -0.76 -4.04 -1.56", "O -0.76 4.04 1.57"], "highest_saddle": ["V 0.00 0.00 0.00", "O 1.73 0.99 -0.29", "O -1.61 -0.87 -0.93", "O -1.50 0.10 1.46", "O 1.46 -1.35 0.78", "O -0.91 2.53 0.69", "Ge 2.84 -0.30 0.29", "Ge -2.83 -0.40 0.32", "Ge -0.97 1.66 2.22", "O 0.62 -2.02 -2.09", "O 0.67 1.33 2.72", "Ge -1.03 -2.42 -1.67", "O 0.68 1.29 -2.83", "Ge 1.70 2.14 -1.70", "O -1.77 2.11 -2.02", "O -1.15 -3.42 -0.26", "Ge 1.53 -2.59 2.13", "O -3.73 0.93 -0.27", "O 3.65 -0.76 -1.14", "O 1.05 3.62 -1.08", "Ge -0.93 1.58 -3.47", "Ge 0.00 3.99 0.27", "O 0.63 -1.92 3.46", "O 3.67 0.08 1.73", "O -3.78 -1.68 0.90", "O -1.55 0.04 -4.00", "O -1.82 -2.91 2.64", "Ge -3.47 2.03 -1.64", "O 0.95 -4.11 1.56"]}, "warnings_in_any_run_including_those_set_aside": {"cutoff_below_recommended": "The cutoff of 420 eV is below the recommended 500 eV.", "changed_orbitals": "An atom's p, d or f electrons moved to other orbitals or atoms between two SCF runs.", "changed_spin": "The magnetic moment of an atom or the cell changed by 0.8 Bohr magnetons between two SCF runs.", "changed_order": "The magnetic order differs from the initial order or from that of an earlier SCF run.", "neb_electronic_states": "The barrier may be based on energies from two different electronic states.", "neb_end_point": "The first end point is at least 0.004 eV higher than another geometry on the same side of the energy maximum, so the barrier from this end point is underestimated."}, "run_times": ["a first look at one charge, with several r²SCAN relaxations side by side, in our DFT code (73 atoms): 534 s on 16 vCPUs (AMD EPYC).", "a stretch of the search, which is many r²SCAN relaxations and elastic bands, in our DFT code, 6 runs (73 to 244 atoms): 1,313 to 6,879 s each on 16 vCPUs (AMD EPYC).", "r²SCAN single point, in our DFT code, 4 runs (73 atoms): 17 to 69 s each on 16 vCPUs (AMD EPYC).", "r²SCAN single point, at the higher cutoff and on the finer mesh, in our DFT code, 6 runs (244 atoms): 155 to 217 s each on 16 vCPUs (AMD EPYC).", "relaxations in r²SCAN and then in HSE06, in our DFT code, 3 runs (73 atoms): 156 to 188 s each on 16 vCPUs (AMD EPYC).", "elastic bands in r²SCAN and then in HSE06, with their ends' relaxations, in our DFT code, 3 runs (73 atoms): 676 to 948 s each on 16 vCPUs (AMD EPYC).", "HSE06 single point, in our DFT code (73 atoms): 153 s on 16 vCPUs (AMD EPYC)."]}